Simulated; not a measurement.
{"formula": "Ag2Ga2TeS3", "space_group": "C2", "property": "point defect", "of": {"defect": "S vacancy", "site": ["S", "4c", 0.2492, 0.7123, 0.7033]}, "method": {"name": "HSE06 supercell at one k-point, with the atoms held where r²SCAN left them after a search in PBEsol, and corrected for its size", "program": "VASP 6.6.1, with our DFT code for the band gap and the permittivities, and pydefect 0.10.1 for the correction", "known_error": "Seven anion vacancies' levels were 0.5 eV from measured ones on average."}, "notes": ["Only the nearest neighbours are listed, so longer bonds may be left out.", "The remaining notes are on the crystal's structure and ground state.", "r²SCAN puts Cu's and Ag's filled d levels too high, so such a compound's gap is typically 0.6 to 1.1 eV too narrow, and can close."], "caution": "Some of these results are doubtful; see the notes after them.", "structure": {"cell": {"a": 12.124, "b": 5.797, "c": 6.044, "beta": 117.53}, "sites": [["Ag", "4c", 0.143, 0, 0.8735], ["Ga", "4c", 0.1292, 0.4557, 0.3928], ["Te", "2a", 0, 0.703, 0], ["S", "2b", 0, 0.2462, 0.5], ["S", "4c", 0.2492, 0.7123, 0.7033]], "relaxed_in": "r²SCAN", "starting_structure": "a calculated one, made by putting other elements into a structure from the Materials Project or the Crystallography Open Database and relaxing it with the learned potential PET-OMat"}, "values": {"host_band_gap_eV": 1.92, "stable_charges": [2, 0, -1], "further_charges_may_be_stable": true, "transition_levels": [{"charges": "+2/0", "above_valence_band_eV": 0.81, "below_conduction_band_eV": 1.11}, {"charges": "0/-1", "above_valence_band_eV": 1.53, "below_conduction_band_eV": 0.38}]}, "ground_state": {"method": "r²SCAN", "program": "our DFT code", "energy_above_hull_meV_per_atom": 25, "magnetic_order": "none"}, "notes_on_the_results": {"notes": ["Charges from +2 to −2 were calculated, in a supercell of 48 atoms whose images lie 10.7 Å apart. There, at one mean-value k-point, away from Γ, VASP relaxed 14 defect structures with PBEsol, and then, with r²SCAN, the best at each charge that the defect held. A relaxation stops, often at its first step in the second functional, once it is predicted to gain under 4 meV more in the first or 8 meV in the second, and that gain is counted. One that runs out of steps may have up to 50 meV left. The size correction (after Kumagai and Oba) uses a static permittivity of 9.7 to 10.4 by axis. Of two sites it is on the one that is lowest at a charge of +2, by 0.23 eV in PBEsol. Its other charges were started only there, and on another site its levels may differ.", "VASP then ran HSE06 on six of the defect's structures and on the perfect cell, with the atoms held. Those are the states that were stable in r²SCAN or might become so, and the hybrid hasn't tested any other charge. The valence-band top is the perfect cell's highest level, moved by r²SCAN's step from its k-point to the true top, and the gap of 1.9 eV is HSE06's by our DFT code. These values leave out spin–orbit coupling, which narrows the ground state's gap by 0.02 eV.", "As the Fermi level rises through the gap, the defect's charge seems to go from +2 to 0, then −1. (+2/0) lies 0.81 eV above the valence-band top and 1.11 eV below the conduction-band bottom. It takes more than one electron at once (negative U), and there the charge +1 lies 0.66 eV higher. (0/−1) lies 1.53 eV above the valence-band top and 0.38 eV below the conduction-band bottom.", "Counting from the valence-band top, the study from r²SCAN's energies, in the same gap, has (+2/0) at 0.66 eV; (0/−1) at 1.48 eV; (−1/−2) at 1.91 eV.", "At a charge of +2, its 2 nearest Ga (at first 2.30 Å away) move about 0.9 Å outwards, and its 2 nearest Ag (at first 2.59 Å away) move by 0.6 to 0.8 Å outwards. At a charge of 0, one Ag atom nearby moves 1.4 Å towards the site, and then has 1 S at 2.68 Å, 1 Ag at 2.70 Å, 2 Ga at 2.71 Å and 1 Te at 2.96 Å, while one other Ag atom moves 0.8 Å towards the site. At a charge of −1, with one unpaired electron and 50% of the atoms' spin on two Ga and one Te, one Ag atom nearby moves 1.4 Å towards the site, and then has 1 Ag at 2.66 Å, 2 Ga at 2.71 to 2.77 Å, 1 Te at 2.76 Å and 1 S at 3.12 Å, while one other Ag atom moves 1.3 Å towards the site.", "The study in r²SCAN has these doubts, which the hybrid hasn't tested. A separate search, for the crystal's doping limits, found this defect lower, with a formation energy at the valence-band top of 4.55 eV at a charge of −2, though perhaps on another site. So a stable charge or a level may be missing or wrong here."]}, "run_times": {"this_property": ["Our DFT code, r²SCAN single point (8 atoms, 60 k-points): 7 s on 4 vCPUs (Intel Xeon).", "Our DFT code, HSE06 single point with band energies (8 atoms, 75 k-points, bands at 3 k-points): 1.9 min on 16 vCPUs (Intel Xeon).", "Our DFT code, r²SCAN single point with band energies (8 atoms, 5×5×5 k-mesh, bands at 4 k-points): 16 s on 4 vCPUs (Intel Xeon).", "Our DFT code, r²SCAN DFPT Γ-point phonons, permittivity and Born charges with their ground state (8 atoms, 120 k-points, 8×8×8 k-mesh for the density and further k-points of its own for the field's response): 99 s on 16 vCPUs (AMD EPYC).", "pydefect, finite-size charge corrections, 28 runs: 1 to 4 s each on 4 vCPUs, summing to 77 s.", "Its runs, timed or not, include those on the perfect crystal, and the semilocal search for the defect's structures."]}}